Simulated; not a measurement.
{"formula": "CaAu4Ga4", "space_group": "P4_2/nmc", "property": "plasma frequency and Fermi velocity", "method": {"name": "r²SCAN", "program": "The DFT code and BoltzTraP2 26.3.1", "known_error": "In our tests on 28 metals, its plasma frequencies missed the measured ones by 13% in the median and were mostly too high, most of all in the magnets Fe and FeSn, at 1.7 and 2.6 times the measured."}, "notes": ["BoltzTraP2 interpolated the bands from 396 irreducible k-points. The sums over the Fermi surface are at 300 K, without spin–orbit coupling. The plasma frequency is Drude's, unscreened. All electrons are taken to have one mean free path λ, which isn't calculated. Correlations that make electrons heavier are left out."], "values": {"plasma_frequency_eV": 4.78, "rms_fermi_velocity_1e5_m_per_s": 7.06, "resistivity_times_mean_free_path_1e-16_ohm_m2": 16.2, "lowest_plasma_frequency_eV": 3.77, "highest_plasma_frequency_eV": 5.22, "resistivity_times_mean_free_path_along_best_axis_1e-16_ohm_m2": 13.7, "resistivity_times_mean_free_path_along_worst_axis_1e-16_ohm_m2": 25.6}, "structure": {"origin_choice": 2, "cell": {"a": 6.377, "c": 8.689}, "sites": [["Ca", "2a", 0.75, 0.25, 0.75], ["Au", "8g", 0.25, 0.0288, 0.5577], ["Ga", "8g", 0.25, 0.0222, 0.8559]], "relaxed_in": "r²SCAN", "starting_structure": "a calculated one from the Alexandria database"}, "ground_state": {"method": "r²SCAN", "program": "dft", "energy_above_hull_meV_per_atom": 61, "magnetic_order": "none"}, "notes_on_the_results": {"notes": ["The plasma frequency is 5.22 eV in the ab plane and 3.77 along c, with a root mean square of 4.78. On their own k-mesh, these sums have 0.34 states per eV and atom at the Fermi level.", "The resistivity times λ is 13.7 × 10⁻¹⁶ Ω m² in the ab plane and 25.6 along c, with a harmonic mean of 16.2."]}, "run_times": {"this_property": ["r²SCAN single point with band energies, 7 runs (18 atoms, 150 k-points): from 17 s (bands at 30 k-points) to 91 s (bands at 320 k-points) on 16 vCPUs (Intel Xeon), summing to 6.0 min.", "BoltzTraP2, band interpolation and Boltzmann transport, 4 runs (18 atoms, 8 bands): from 6 s (30 irreducible k-points) to 7 s (396 irreducible k-points) on 4 vCPUs (AMD EPYC), summing to 27 s.", "Together these used 97 vCPU-minutes."]}}